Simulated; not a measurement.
{"formula": "C9H21P", "space_group": "P-1", "property": "point defect", "of": {"defect": "N on C's site", "site": ["C", "2i", 0.2216, 0.3258, 0.4367]}, "method": {"name": "DD-RSH-CAM supercell at one k-point, with the atoms held where r²SCAN+rVV10 left them after a search in PBEsol, and corrected for its size", "program": "VASP 6.6.1, with our DFT code for the band gap and the permittivities, and pydefect 0.10.1 for the correction", "known_error": "Seventeen donors' levels were 0.19 eV from measured ones on average, but the six deeper than 0.1 eV were 0.4 off and the worst 1.7."}, "notes": ["Only the nearest neighbours are listed, so longer bonds may be left out.", "The remaining notes are on the crystal's structure and ground state.", "In a crystal of molecules, the gap in r²SCAN+rVV10 was typically 35 to 45% narrower than by G₀W₀ in our tests."], "caution": "Some of these results are doubtful; see the notes after them.", "values": {"host_band_gap_eV": 7.62, "stable_charges": [1, 0, -1], "transition_levels": [{"charges": "+1/0", "above_valence_band_eV": 3.68, "below_conduction_band_eV": 3.93}, {"charges": "0/-1", "above_valence_band_eV": 4.23, "below_conduction_band_eV": 3.38}]}, "structure": {"cell": {"a": 5.468, "b": 7.825, "c": 11.693, "alpha": 95.89, "beta": 94.71, "gamma": 93.36}, "sites": [["C", "2i", 0.0079, 0.0949, 0.2414], ["C", "2i", 0.0288, 0.5384, 0.7519], ["C", "2i", 0.2216, 0.3258, 0.4367], ["C", "2i", 0.2255, 0.3823, 0.9109], ["C", "2i", 0.2385, 0.5419, 0.8469], ["C", "2i", 0.2491, 0.1015, 0.1844], ["C", "2i", 0.2559, 0.1855, 0.517], ["C", "2i", 0.2821, 0.9336, 0.1106], ["C", "2i", 0.4727, 0.2291, 0.6078], ["H", "2i", -0.0003, -0.0153, 0.2921], ["H", "2i", 0.0269, 0.4191, 0.6936], ["H", "2i", 0.0557, 0.3728, 0.9535], ["H", "2i", 0.0864, 0.1637, 0.559], ["H", "2i", 0.1484, 0.9298, 0.8245], ["H", "2i", 0.1494, 0.4636, 0.2112], ["H", "2i", 0.1392, 0.9101, 0.0386], ["H", "2i", 0.2057, 0.4498, 0.4879], ["H", "2i", 0.2356, 0.6579, 0.9078], ["H", "2i", 0.228, 0.2658, 0.8509], ["H", "2i", 0.2549, 0.2079, 0.1305], ["H", "2i", 0.2826, 0.0634, 0.4665], ["H", "2i", 0.2698, 0.8238, 0.161], ["H", "2i", 0.3798, 0.3826, 0.9764], ["H", "2i", 0.3843, 0.3419, 0.389], ["H", "2i", 0.4041, 0.129, 0.2505], ["H", "2i", 0.4146, 0.5532, 0.8088], ["H", "2i", 0.3564, 0.7546, 0.4335], ["H", "2i", 0.4604, 0.9352, 0.0749], ["H", "2i", 0.4501, 0.3495, 0.661], ["H", "2i", 0.4913, 0.1272, 0.6645], ["P", "2i", 0.0636, 0.7163, 0.6607]], "relaxed_in": "r²SCAN+rVV10", "starting_structure": "a measured one from the Crystallography Open Database"}, "ground_state": {"method": "r²SCAN+rVV10", "program": "our DFT code", "energy_above_hull_meV_per_atom": 45, "magnetic_order": "none"}, "notes_on_the_results": {"notes": ["Charges from +1 to −1 were calculated, in a supercell of 124 atoms whose images lie 9.3 Å apart. There, at one mean-value k-point, away from Γ, VASP relaxed 13 defect structures with PBEsol, and then, with r²SCAN+rVV10, the best at each charge that the defect held. A relaxation stops, often at its first step in the second functional, once it is predicted to gain under 4 meV more in the first or 8 meV in the second, and that gain is counted. One that runs out of steps may have up to 50 meV left. The size correction (after Kumagai and Oba) uses a static permittivity of 2.5 to 2.7 by axis. Of three sites it is on the one that is lowest at a charge of +1, by 0.65 and 0.93 eV in PBEsol. Its other charges were started only there, and on another site its levels may differ. Of the nine sites that C has, only three were calculated.", "VASP then ran DD-RSH-CAM on three of the defect's structures and on the perfect cell, with the atoms held. Those are the states that were stable in r²SCAN or might become so, and the hybrid hasn't tested any other charge. The valence-band top is the perfect cell's highest level, moved by r²SCAN's step from its k-point to the true top, and the gap of 7.6 eV is DD-RSH-CAM's by our DFT code. DD-RSH-CAM's share of exact exchange falls from 100% at short range to 39% at long range, which is the inverse of the crystal's electronic permittivity, and is half way between at 0.4 Å.", "As the Fermi level rises through the gap, the defect's charge goes from +1 to 0, then −1. (+1/0) lies 3.68 eV above the valence-band top and 3.93 eV below the conduction-band bottom. (0/−1) lies 4.23 eV above the valence-band top and 3.38 eV below the conduction-band bottom.", "Counting from the valence-band top, the study from r²SCAN+rVV10's energies, in HSE06's gap of 5.6 eV, has (+1/0) at 2.26 eV; (0/−1) at 2.99 eV. That puts (+1/0) 3.36 eV and (0/−1) 2.63 eV below HSE06's conduction-band bottom.", "At a charge of +1, it has 2 H at 1.04 Å, where C had 2 H at 1.10 Å, and lies 0.3 Å off the site. At a charge of 0, with one unpaired electron and 72% of the atoms' spin on one P, it has 2 H at 1.02 Å, where C had 2 H at 1.10 Å, and lies 0.7 Å off the site, and 3 H atoms have moved 0.6 to 0.8 Å off their sites. At a charge of −1, it has 1 H at 1.03 Å, where C had 2 H at 1.10 Å (of which 1 H is now 2.25 Å away), and lies 0.9 Å off the site, and 2 H atoms have moved 2.3 to 2.7 Å off their sites.", "At a charge of +1 and −1 at least one starting structure didn't settle, or rearranged the whole cell, and is left out.", "The remaining notes are on the crystal's structure and ground state.", "Its volume ends 7% smaller than in the measured structure from which it began. The calculation leaves out thermal and zero-point expansion."]}, "run_times": {"this_property": ["Our DFT code, r²SCAN DFPT permittivity and Born charges with their ground state (62 atoms, 20 k-points, further k-points of its own for the field's response): 24 s on 16 vCPUs (Intel Xeon).", "Our DFT code, RPA@r²SCAN dielectric matrix at one q-point with its ground state (62 atoms, 2 k-points, 2,064 empty bands, 150 eV screening cutoff): 2.8 min on 16 vCPUs (Intel Xeon).", "Our DFT code, DD-RSH-CAM single point (62 atoms, 12 k-points): 2.4 min on 16 vCPUs (Intel Xeon).", "Our DFT code, DD-RSH-CAM's screened stand-in single point with band energies (62 atoms, 12 k-points, bands at 3 k-points): 3.1 min on 16 vCPUs (Intel Xeon).", "Our DFT code, r²SCAN single point, 2 runs (62 atoms): 4 s (20 k-points) and 12 s (80 k-points) on 16 vCPUs (AMD EPYC).", "Our DFT code, r²SCAN single point with band energies, 4 runs (62 atoms): from 7 s (50 k-points, bands at 4 k-points) to 16 s (20 k-points, bands at 107 k-points) on 16 vCPUs (AMD EPYC), summing to 45 s.", "Our DFT code, HSE06 single point with band energies (62 atoms, 12 k-points, bands at 3 k-points): 3.7 min on 16 vCPUs (Intel Xeon).", "Our DFT code, r²SCAN DFPT Γ-point phonons, permittivity and Born charges with their ground state (62 atoms, 20 k-points, further k-points of its own for the field's response): 2.5 min on 16 vCPUs (Intel Xeon).", "pydefect, finite-size charge corrections, 15 runs: 2 to 4 s each on 4 vCPUs (AMD EPYC), summing to 41 s.", "Its runs, timed or not, include those on the perfect crystal, and the semilocal search for the defect's structures."]}}